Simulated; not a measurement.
{"formula": "BaSr3Pu2N6", "space_group": "C2/m", "property": "effective masses", "method": {"name": "r²SCAN without spin–orbit coupling or phonons, as the bare bands' conductivity masses, averaged over each edge's carriers at 300 K", "program": "The DFT code and BoltzTraP2 26.3.1"}, "notes": ["A carrier's mass is the harmonic mean over directions.", "The distance to the next band is the least at one k-point, among the states within 0.1 eV of the edge.", "The moments are held in their order, which a real crystal may have lost at 300 K. Another order, even of nearly the same energy, can halve or double a heavy mass.", "In reality an actinide's 5f bands are much changed by spin–orbit coupling and by correlation, which are left out, so the figures for any edge that is made of them are only a rough guide.", "The remaining notes are on the crystal's structure and ground state.", "A partly filled 5f shell has several states in r²SCAN, and a calculation can end in one that is up to 0.1 eV per atom above the lowest, with another gap and another ranking of the magnetic orders.", "r²SCAN puts the filled 5f levels of plutonium too high and the empty ones too low, so the real gap may be much wider than r²SCAN's.", "With spin–orbit coupling a gap in r²SCAN is usually too narrow, so it needn't be nearer the real one than the gap without.", "r²SCAN can choose the wrong magnetic order, or give one to a crystal that really has none."], "caution": "Some of these results are doubtful; see the notes after them.", "structure": {"cell": {"a": 15.577, "b": 3.743, "c": 7.491, "beta": 102.42}, "sites": [["Ba", "2a", 0, 0, 0], ["Sr", "2c", 0, 0, 0.5], ["Sr", "4i", 0.3309, 0, 0.157], ["Pu", "4i", 0.3262, 0, 0.6667], ["N", "4i", 0.1738, 0, 0.1335], ["N", "4i", 0.1909, 0, 0.6013], ["N", "4i", 0.458, 0, 0.71]], "relaxed_in": "r²SCAN", "starting_structure": "a calculated one from the Alexandria database"}, "values": {"electron_mass_mₑ": 9.6, "electron_masses_by_direction_mₑ": {"along b": 5.7, "normal to the ab plane": 8.7, "along a": 45}, "electron_density_of_states_mass_mₑ": 8.9, "effective_density_of_conduction_states_at_300_K_per_cm3": 6.6e+20, "distance_to_the_next_conduction_band_of_its_spin_eV": 0.0, "hole_mass_mₑ": 4.1, "hole_masses_by_direction_mₑ": {"along b": 3.2, "normal to the ab plane": 3.6, "along a": 6.9}, "hole_density_of_states_mass_mₑ": 3.4, "effective_density_of_valence_states_at_300_K_per_cm3": 1.6e+20, "distance_to_the_next_valence_band_of_its_spin_eV": 0.0}, "ground_state": {"method": "r²SCAN", "program": "dft", "energy_above_hull_meV_per_atom": 46, "magnetic_order": "antiferromagnetic"}, "notes_on_the_results": {"notes": ["The gap of these bands, 0.67 eV, is well under HSE06's, 1.53, so their edges may be other states than the real ones, or have other shapes.", "The magnetic cell is twice as large as the crystal's primitive cell. That folds the bands, so the next band can be the same one, brought from another wavevector.", "The remaining notes are on the crystal's structure and ground state.", "The ground state's moments on plutonium are the spins alone, without the orbital moments that spin–orbit coupling brings. The real moments on plutonium, and their order, may be quite different, or they may vanish."], "on_the_method": {"known_error": "We have no test on magnets or on bands as narrow as its electrons' and holes', whose masses depend strongly on the functional, and whose real carriers often hop as small polarons."}}, "run_times": {"this_property": ["r²SCAN single point with band energies, 7 runs (24 atoms, 100 k-points, spin-polarised): from 55 s (bands at 1 k-point) to 4.9 min (bands at 320 k-points) on 16 vCPUs (Intel Xeon), summing to 19 min.", "BoltzTraP2, band interpolation and Boltzmann transport (24 atoms, 18 bands, 562 irreducible k-points): 42 s on 4 vCPUs (AMD EPYC).", "Together these used 5.2 vCPU-hours."]}}